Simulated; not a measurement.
{"formula": "Ca2P2S6", "space_group": "R-3", "property": "one free layer's structure and bands, and the energy to peel it off the crystal", "method": {"name": "r²SCAN+rVV10, with HSE06 for the gap that is marked so", "program": "dft", "known_error": "In our tests its exfoliation energies lay within the wide scatter of measurements for three crystals and 35% under the one measurement for a fourth, the gaps of 11 monolayers were on average a fifth narrower than tunnelling spectra give on a substrate (which itself narrows them), and the ionisation energies of three dichalcogenides were within 0.15 eV of the usual values on a substrate, so that with the narrow gaps their affinities came out 0.4 to 0.6 eV too large, while wide-gap BN's ionisation energy was 1.5 eV too small. Those tests were all without HSE06."}, "notes": ["The layer's values leave out spin–orbit coupling.", "The shortest contact between the crystal's layers is S–S.", "The layer was relaxed with about 14 Å of vacuum between its images, keeping its symmetry, and wasn't tested for distortions or unstable vibrations. Its cell is converged to about 0.3% by its stress, with any steps made between relaxations in fixed cells.", "The space group and the ground state are the bulk crystal's, as are the sizes of the errors in the later notes, though their warnings about the method hold for the layer too.", "The remaining notes are on the crystal's structure and ground state.", "The gap in r²SCAN+rVV10 is typically 20 to 30% too narrow, by our tests."], "caution": "Some of these results are doubtful; see the notes after them.", "values": {"exfoliation_energy_meV_per_Å2": 13.4, "exfoliation_energy_meV_per_atom": 49, "layer_band_gap_eV": 3.22, "layer_gap_is_direct": true, "layer_valence_top_at": "K", "layer_conduction_bottom_at": "K", "layer_band_gap_hse06_eV": 3.95, "layer_ionisation_energy_eV": 7.13, "layer_electron_affinity_eV": 3.91, "layer_magnetic_order": "none", "layer_thickness_between_outermost_nuclei_Å": 3.33, "layer_strain_when_freed_percent": 0.0, "layer_spacing_in_the_crystal_Å": 6.46, "shortest_contact_between_layers_Å": 3.76}, "structure": {"free_layer": {"layer_group_in_its_standard_setting": "p-3", "cell": {"a": 6.496, "b": 6.496, "gamma": 120.0}, "columns": ["element", "x", "y", "height_Å"], "atoms": [["Ca", 0.3333, 0.6667, -0.331], ["Ca", 0.6667, 0.3333, 0.331], ["P", 0.0, 0.0, -1.106], ["P", 0.0, 0.0, 1.106], ["S", 0.3208, 0.2758, -1.666], ["S", 0.7242, 0.045, -1.666], ["S", 0.955, 0.6792, -1.666], ["S", 0.045, 0.3208, 1.666], ["S", 0.2758, 0.955, 1.666], ["S", 0.6792, 0.7242, 1.666]], "relaxed_in": "r²SCAN+rVV10"}, "bulk_crystal": {"cell": {"a": 6.496, "c": 19.384}, "sites": [["Ca", "6c", 0, 0, 0.1831], ["P", "6c", 0, 0, 0.443], ["S", "18f", 0.0431, 0.32, 0.5861]], "relaxed_in": "r²SCAN+rVV10", "starting_structure": "a calculated one from the Open Quantum Materials Database"}}, "ground_state": {"method": "r²SCAN+rVV10", "program": "dft", "energy_above_hull_meV_per_atom": 74, "magnetic_order": "none"}, "notes_on_the_results": {"notes": ["Where the edges lie is less sure than the gap, since other valleys may come close.", "In HSE06, by the DFT code, at the same positions and without spin–orbit coupling, the layer's gap is 3.95 eV, direct or nearly so. The crystal's gap in HSE06 is 3.78 eV.", "The remaining notes are on the crystal's structure and ground state.", "The crystal lies 74 meV per atom above another structure of this formula, one from the Materials Project in space group P2_1/c."]}, "run_times": {"this_property": ["r²SCAN+rVV10 single point, 10 runs (10 atoms): from 7 s to 15 s (both of those: 80 k-points) on 4 vCPUs (AMD EPYC), summing to 1.8 min.", "r²SCAN+rVV10 relaxation in a fixed cell, 2 runs (10 atoms, 16 k-points, cell with vacuum): 15 s (4 steps) and 17 s (6 steps) on 4 vCPUs (AMD EPYC).", "r²SCAN+rVV10 single point with band energies, 2 runs (10 atoms, 16 k-points, cell with vacuum): 17 s (bands at 20 k-points) and 18 s (bands at 16 k-points) on 4 vCPUs (AMD EPYC).", "HSE06 single point with band energies, 2 runs (10 atoms): 13 s (25 k-points, bands at 3 k-points) and 14 s (9 k-points, bands at 1 k-point, cell with vacuum) on 16 vCPUs (AMD EPYC).", "Together these used 19 vCPU-minutes."]}}